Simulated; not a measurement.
{"formula": "La3Ga2Al", "space_group": "P4/mmm", "property": "electric field gradients and quadrupole couplings", "method": {"name": "r²SCAN", "program": "dft", "known_error": "In our tests on 74 crystals, 83 quadrupole couplings of various elements lay typically 10% from the measured ones, and within 25% four times in five, though small ones can be far off."}, "notes": ["The gradients are for atoms at rest. Vzz is the tensor's principal value of largest size. A coupling is the size of eQVzz/h, for the isotope's tabulated quadrupole moment Q (Stone, IAEA, INDC(NDS)-0833, 2021). A site's number counts its element's sites in the structure's order."], "caution": "Some of these results are doubtful; see the notes after them.", "structure": {"cell": {"a": 3.787, "c": 11.352}, "sites": [["La", "1a", 0, 0, 0], ["La", "2g", 0, 0, 0.3301], ["Ga", "2h", 0.5, 0.5, 0.1655], ["Al", "1d", 0.5, 0.5, 0.5]], "relaxed_in": "r²SCAN", "starting_structure": "a calculated one from the Alexandria database"}, "values": {"sites": {"La1": {"Vzz_1e21_V_per_m2": 0.63, "asymmetry": 0.0, "isotope": "139La", "quadrupole_coupling_size_MHz": 3.12, "highest_NQR_line_MHz": 0.668}, "La2": {"Vzz_1e21_V_per_m2": -0.17, "asymmetry": 0.0, "isotope": "139La", "quadrupole_coupling_size_MHz": 0.826, "highest_NQR_line_MHz": 0.177}, "Ga": {"Vzz_1e21_V_per_m2": 0.15, "asymmetry": 0.0, "isotope": "69Ga", "quadrupole_coupling_size_MHz": 0.61, "highest_NQR_line_MHz": 0.305}, "Al": {"Vzz_1e21_V_per_m2": -0.07, "asymmetry": 0.0, "Vzz_axis": "along c", "isotope": "27Al", "quadrupole_coupling_size_MHz": 0.264, "highest_NQR_line_MHz": 0.079}}}, "ground_state": {"method": "r²SCAN", "program": "dft", "energy_above_hull_meV_per_atom": 75, "magnetic_order": "none"}, "notes_on_the_results": {"notes": ["By Löwdin's projections, Al's p orbital along the axis of Vzz holds 0.69 electrons, and the two across it 0.70 each on average. These counts move charge from anions to cations, so they compare only between sites with like neighbours, and to about 0.03 electron. In our tests an imbalance of under 0.2 electron followed the gradient poorly.", "At La1, La2 and Ga, a coarser mesh of k-points may change the gradient by up to a quarter, or by 0.04 × 10²¹ V/m² where it is small."]}, "run_times": {"this_property": ["r²SCAN single point with electric field gradients (6 atoms, 2,250 k-points): 9 s on 16 vCPUs (AMD EPYC).", "r²SCAN single point with electric field gradients (6 atoms, 1,152 k-points): 14 s on 4 vCPUs (AMD EPYC).", "r²SCAN single point (6 atoms, 486 k-points): 15 s on 4 vCPUs (AMD EPYC).", "Together these used 4.3 vCPU-minutes."]}}